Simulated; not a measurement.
{"formula": "SnSb2Te4", "space_group": "R-3m", "property": "Seebeck coefficient against doping and temperature", "of": {"carriers": "holes"}, "method": {"name": "Boltzmann equation at a constant relaxation time, on r²SCAN's bands with spin–orbit coupling and without rVV10", "program": "The DFT code and BoltzTraP2 26.3.1", "known_error": "In our tests on six undoped semimetals at 300 K, it had the wrong sign in four, and missed the measured coefficients by 9 to 177 μV/K. In later tests with the DFT code on ScAs and WSi₂, whose bands overlap by over 1 eV, it had the right signs, and missed their small coefficients by up to 7 μV/K. In our tests on 18 doped crystals with gaps under 1 eV in r²SCAN, it missed 76 measured coefficients by 24 μV/K in the median, and nine in ten by under 100. Our checks add no k-points between the lines that a note describes, so a value can occasionally be off by several times what they show, above all where many bands cross near an edge, as in a supercell."}, "notes": ["The undoped values hang on the gap, and the coefficient above all on the assumption that electrons and holes have the same relaxation time.", "Each mass is that of one parabolic band with as many holes and the same conductivity or Seebeck coefficient. Those are of the holes alone, and count the undoped crystal's own among them.", "The values without an axis are for grains of all orientations side by side.", "While one sign of carrier conducts, the coefficient depends on how the relaxation time changes with energy, and not on its length. The second set of values has scattering in proportion to the density of states, which in doped crystals missed measurements by more, nearly always falling short, and sometimes had the wrong sign.", "The highest power factor is sought among the dopings of 10¹⁷ to 10²¹ per cm³ that give the coefficient the carriers' own sign, and leave the Fermi level within 0.5 eV of the gap.", "Doping only moves the Fermi level in the static crystal's bands, which is crude at 10²¹ per cm³. Phonon drag and polarons are left out, and whether the crystal can be so doped or so heated isn't calculated.", "The remaining notes are on the crystal's structure and ground state.", "Without spin–orbit coupling, a narrow gap in r²SCAN+rVV10 of a compound of Sb, Te, Hg or Tl can be too wide as well as too narrow.", "With spin–orbit coupling a gap in r²SCAN+rVV10 is usually too narrow, so it needn't be nearer the real one than the gap without."], "caution": "Some of these results are doubtful; see the notes after them.", "values": {"net_doping_per_cm3": [1e+18, 1e+19, 1e+20, 1e+21], "seebeck_coefficient_microvolt_per_K": {"300 K": [193, 227, 128, 34], "600 K": [119, 242, 197, 67], "900 K": [84, 126, 222, 99]}, "seebeck_coefficient_with_scattering_by_density_of_states_microvolt_per_K": {"300 K": [null, -16, 23, -10], "600 K": [10, 9, 7, -2], "900 K": [10, 11, 11, 7]}, "seebeck_coefficient_by_axis_microvolt_per_K": {"a": {"300 K": [174, 211, 126, 31], "600 K": [83, 216, 192, 64], "900 K": [54, 97, 212, 96]}, "c": {"300 K": [367, 304, 137, 41], "600 K": [330, 352, 213, 75], "900 K": [224, 252, 254, 107]}}, "conductivity_over_relaxation_time_1e18_per_ohm_m_s": {"300 K": [0.36, 2.0, 16, 89], "600 K": [1.6, 2.3, 14, 82], "900 K": [4.8, 5.1, 12, 74]}, "conductivity_over_relaxation_time_by_axis_1e18_per_ohm_m_s": {"a": {"300 K": [0.49, 2.5, 19, 96], "600 K": [2.1, 2.8, 16, 89], "900 K": [6.0, 6.2, 14, 80]}, "c": {"300 K": [0.1, 1.0, 12, 74], "600 K": [0.72, 1.3, 9.9, 68], "900 K": [2.5, 2.9, 8.8, 62]}}, "undoped_seebeck_coefficient_microvolt_per_K": {"300 K": 25, "600 K": 98, "900 K": 79}, "undoped_seebeck_coefficient_with_scattering_by_density_of_states_microvolt_per_K": {"300 K": 15, "600 K": 10, "900 K": 10}, "undoped_seebeck_coefficient_by_axis_microvolt_per_K": {"a": {"300 K": 9, "600 K": 62, "900 K": 49}, "c": {"300 K": null, "600 K": 320, "900 K": 220}}, "undoped_conductivity_over_relaxation_time_1e18_per_ohm_m_s": {"300 K": 0.25, "600 K": 1.6, "900 K": 4.8}, "undoped_conductivity_over_relaxation_time_by_axis_1e18_per_ohm_m_s": {"a": {"300 K": 0.35, "600 K": 2.1, "900 K": 6.0}, "c": {"300 K": null, "600 K": 0.67, "900 K": 2.5}}, "undoped_carriers_of_each_sign_per_cm3": {"300 K": 4.1e+17, "600 K": 5.6e+18, "900 K": 2.3e+19}, "fermi_level_below_the_valence_band_top_eV": {"300 K": [0.03, 0.1, 0.19, 0.39], "600 K": [-0.01, 0.03, 0.15, 0.37], "900 K": [-0.03, -0.01, 0.09, 0.34]}, "conductivity_mass_in_electron_masses": {"300 K": [0.1, 0.14, 0.17, 0.32], "600 K": [0.18, 0.18, 0.21, 0.34], "900 K": [0.24, 0.24, 0.26, 0.38]}, "seebeck_mass_in_electron_masses": {"300 K": [0.19, 0.57, 1.1, 1.1], "600 K": [0.8, 0.85, 1.0, 1.1], "900 K": [1.0, 1.0, 1.1, 1.2]}, "highest_power_factor_over_relaxation_time_1e10_W_per_m_K2_s": {"300 K": 27, "600 K": 57, "900 K": 85}, "doping_at_that_power_factor_per_cm3": {"300 K": 9e+19, "600 K": 2e+20, "900 K": 4e+20}, "seebeck_coefficient_at_that_power_factor_microvolt_per_K": {"300 K": 133, "600 K": 156, "900 K": 153}, "gap_of_these_bands_eV": 0.01}, "structure": {"cell": {"a": 4.337, "c": 41.917}, "sites": [["Sn", "3a", 0, 0, 0], ["Sb", "6c", 0, 0, 0.4254], ["Te", "6c", 0, 0, 0.1317], ["Te", "6c", 0, 0, 0.2884]], "relaxed_in": "r²SCAN+rVV10", "starting_structure": "a calculated one from the Materials Project"}, "ground_state": {"method": "r²SCAN+rVV10", "program": "dft", "energy_above_hull_meV_per_atom": 1, "magnetic_order": "none"}, "notes_on_the_results": {"notes": ["The undoped crystal's own electrons and holes change the coefficient by 10 μV/K or more up to 10¹⁸ per cm³ at 300 K, up to 10¹⁹ at 600 K and up to 10²⁰ at 900 K, and the second set's often at heavier doping and lower temperature too. Those values hang on the gap, and on giving electrons and holes the same relaxation time. r²SCAN usually makes a gap too narrow. HSE06 gives these bands a gap of 0.12 eV.", "The bands have next to no gap or overlap, against a gap of 0.35 eV without spin–orbit coupling. A narrow gap or an overlap can change much with the method, and these results with it.", "The sums count the calculated bands' states within 1.2 eV of the band edges, with BoltzTraP2's limit on the Fermi function's argument (fd._FD_XMAX) set to 60. For the second set, our script finds the mean squared velocity at each energy in bins of 0.005 meV, on up to eight randomly shifted k-meshes.", "BoltzTraP2 interpolated the bands from 2,982 k-points that symmetry leaves distinct, and misses further points near the edges by about 1 meV. The crystal's lattice planes lie up to 14.0 Å apart, so each k-point near a band edge was put on a line of 16 across the zone, at right angles to those planes. As a check, the sums were repeated with lines of half as many, and with a Fourier series that is smoother from one line to the next, and on a coarser mesh of the interpolated bands, each time with other random shifts. That changes the given tables of Seebeck coefficients and conductivities by 5% or less, with a coefficient's size taken as at least 86 μV/K and at most 500. Any that it changes by over 5%, or doesn't give, is null, as is an axis's coefficient wherever its conductivity is. So is any mass or power factor that rests on one, or itself changes by over 10%, or whose best doping isn't settled."]}, "run_times": {"this_property": ["r²SCAN single point, 2 runs (7 atoms): 8 s (49 k-points) and 12 s (196 k-points) on 4 vCPUs (Intel Xeon).", "r²SCAN single point with band energies, 2 runs (7 atoms, 98 k-points): 5 s (bands at 54 k-points) and 11 s (bands at 90 k-points) on 16 vCPUs.", "r²SCAN single point with band energies (7 atoms, 98 k-points, bands at 29 k-points): 6 s on 4 vCPUs (Intel Xeon 6975P-C).", "r²SCAN+SOC single point with band energies, 4 runs (7 atoms, 100 k-points): from 12 s (bands at 24 k-points) to 36 s (bands at 158 k-points) on 16 vCPUs (AMD EPYC), summing to 98 s.", "r²SCAN+SOC single point with band energies, 11 runs (7 atoms, 100 k-points): from 2.0 min (bands at 237 k-points) to 7.6 min (bands at 236 k-points) on 4 vCPUs (Intel Xeon), summing to 46 min.", "BoltzTraP2, band interpolation and Boltzmann transport, 4 runs (7 atoms, 8 bands): from 45 s (1,506 irreducible k-points) to 1.9 min (2,982 irreducible k-points) on 4 vCPUs (Intel Xeon), summing to 5.8 min.", "Together these used 4.0 vCPU-hours."]}}